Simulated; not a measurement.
{"series": "Ions by the loss of iBu from Al(iBu)ₙ, in the gas", "what_changes": "the number of iBu ligands, n", "about": "These values are gathered from the members' own records, and the series may have further members that aren't given here. A pair of members is compared in the methods that have both. The methods disagree on it if two put it in opposite orders, each by more than any stated margin, and it's otherwise too close to tell if one is within that margin. Signs are counted likewise. A percentage is null where the mean size is within the margin. Agreement between methods doesn't show that they're right.", "quantities": [{"quantity": "the threshold at 0 K of dissociative attachment, with the electron on what is lost, in eV", "methods_and_checks": ["A threshold is the least energy that an electron has to bring for the parts at rest, with no barrier or resonance calculated, and a negative one means that the step gives out energy. Single points in PySCF, in a triple-zeta basis with diffuse functions (quadruple zeta for CCSD(T)), on ωB97X-D3(BJ) structures, with a shared spin–orbit shift and, unless the value is vertical, zero-point energy. A member may never have been made. Each ion has the lowest form that any start reached. Other isomers weren't searched for, and may lie lower. Thresholds of attachment aren't checked against measurements."], "members": [{"member": "e⁻ + Al(iBu) → Al + iBu⁻", "ωB97M-V": 2.8, "PBE0-D3(BJ)": 2.76, "r²SCAN-D4": 2.63, "B2GP-PLYP-D3(BJ)": 2.77, "CCSD(T)": 2.71}, {"member": "e⁻ + Al(iBu)2 → Al(iBu) + iBu⁻", "ωB97M-V": 1.62, "PBE0-D3(BJ)": 1.93, "r²SCAN-D4": 1.98, "B2GP-PLYP-D3(BJ)": 1.79, "CCSD(T)": 1.66}, {"member": "e⁻ + Al(iBu)3 → Al(iBu)2 + iBu⁻", "ωB97M-V": 3.46, "PBE0-D3(BJ)": 3.29, "r²SCAN-D4": 3.18, "B2GP-PLYP-D3(BJ)": 3.35}], "agreement": {"margin": 0.05, "all methods": {"on_each_member's_sign": {"agree": 3, "disagree": 0}, "on_each_pair's_order": {"agree": 3, "disagree": 0}}, "PBE0-D3(BJ) against ωB97M-V": {"on_each_member's_sign": {"agree": 3, "disagree": 0}, "on_each_pair's_order": {"agree": 3, "disagree": 0}, "mean_difference": 0.0333, "mean_absolute_difference_as_percent_of_the_mean_size": 6.6, "mean_absolute_difference_in_changes_between_members_as_percent_of_their_mean_size": 26.1}, "r²SCAN-D4 against ωB97M-V": {"on_each_member's_sign": {"agree": 3, "disagree": 0}, "on_each_pair's_order": {"agree": 3, "disagree": 0}, "mean_difference": -0.03, "mean_absolute_difference_as_percent_of_the_mean_size": 10.3, "mean_absolute_difference_in_changes_between_members_as_percent_of_their_mean_size": 34.8}, "B2GP-PLYP-D3(BJ) against ωB97M-V": {"on_each_member's_sign": {"agree": 3, "disagree": 0}, "on_each_pair's_order": {"agree": 3, "disagree": 0}, "mean_difference": 0.01, "mean_absolute_difference_as_percent_of_the_mean_size": 3.9, "mean_absolute_difference_in_changes_between_members_as_percent_of_their_mean_size": 15.2}, "CCSD(T) against ωB97M-V": {"on_each_member's_sign": {"agree": 2, "disagree": 0}, "on_each_pair's_order": {"agree": 1, "disagree": 0}, "mean_difference": -0.025, "mean_absolute_difference_as_percent_of_the_mean_size": 2.9, "mean_absolute_difference_in_changes_between_members_as_percent_of_their_mean_size": 11.0}}}, {"quantity": "the threshold at 0 K of dissociative ionisation, in eV", "methods_and_checks": ["A threshold is the least energy that an electron has to bring for the parts at rest, with no barrier or resonance calculated, and a negative one means that the step gives out energy. Single points in PySCF, in a triple-zeta basis with diffuse functions (quadruple zeta for CCSD(T)), on ωB97X-D3(BJ) structures, with a shared spin–orbit shift and, unless the value is vertical, zero-point energy. A member may never have been made. Each ion has the lowest form that any start reached. Other isomers weren't searched for, and may lie lower. The check that follows covers only the members that are marked as within it. On 16 measured thresholds of dissociative ionisation (of halomethanes, three hydrides and three carbonyls), ωB97M-V is off by a mean of 0.25 eV (2.1%), which passes the limit of 3% that was set beforehand, as do its trends."], "members": [{"member": "e⁻ + Al(iBu) → Al⁺ + iBu + 2 e⁻", "ωB97M-V": 8.52, "PBE0-D3(BJ)": 8.78, "r²SCAN-D4": 8.7, "B2GP-PLYP-D3(BJ)": 8.64, "CCSD(T)": 8.78}, {"member": "e⁻ + Al(iBu)2 → Al(iBu)⁺ + iBu + 2 e⁻", "ωB97M-V": 8.83, "PBE0-D3(BJ)": 8.88, "r²SCAN-D4": 8.84, "B2GP-PLYP-D3(BJ)": 8.9, "CCSD(T)": 9.07}, {"member": "e⁻ + Al(iBu)3 → Al(iBu)2⁺ + iBu + 2 e⁻", "ωB97M-V": 8.93, "PBE0-D3(BJ)": 8.79, "r²SCAN-D4": 8.73, "B2GP-PLYP-D3(BJ)": 8.94}], "agreement": {"margin": 0.05, "all methods": {"on_each_member's_sign": {"agree": 3, "disagree": 0}, "on_each_pair's_order": {"agree": 1, "disagree": 1, "too_close_to_tell": 1}}, "PBE0-D3(BJ) against ωB97M-V": {"on_each_member's_sign": {"agree": 3, "disagree": 0}, "on_each_pair's_order": {"agree": 1, "disagree": 1, "too_close_to_tell": 1}, "mean_difference": 0.0567, "mean_absolute_difference_as_percent_of_the_mean_size": 1.7, "mean_absolute_difference_in_changes_between_members_as_percent_of_their_mean_size": 97.6}, "r²SCAN-D4 against ωB97M-V": {"on_each_member's_sign": {"agree": 3, "disagree": 0}, "on_each_pair's_order": {"agree": 1, "disagree": 1, "too_close_to_tell": 1}, "mean_difference": -0.00333, "mean_absolute_difference_as_percent_of_the_mean_size": 1.5, "mean_absolute_difference_in_changes_between_members_as_percent_of_their_mean_size": 92.7}, "B2GP-PLYP-D3(BJ) against ωB97M-V": {"on_each_member's_sign": {"agree": 3, "disagree": 0}, "on_each_pair's_order": {"agree": 2, "disagree": 0, "too_close_to_tell": 1}, "mean_difference": 0.0667, "mean_absolute_difference_as_percent_of_the_mean_size": 0.8, "mean_absolute_difference_in_changes_between_members_as_percent_of_their_mean_size": 26.8}, "CCSD(T) against ωB97M-V": {"on_each_member's_sign": {"agree": 2, "disagree": 0}, "on_each_pair's_order": {"agree": 1, "disagree": 0}, "mean_difference": 0.25, "mean_absolute_difference_as_percent_of_the_mean_size": 2.9, "mean_absolute_difference_in_changes_between_members_as_percent_of_their_mean_size": 6.5}}}, {"quantity": "the threshold at 0 K of dissociative attachment, with the electron on what remains, in eV", "methods_and_checks": ["A threshold is the least energy that an electron has to bring for the parts at rest, with no barrier or resonance calculated, and a negative one means that the step gives out energy. Single points in PySCF, in a triple-zeta basis with diffuse functions (quadruple zeta for CCSD(T)), on ωB97X-D3(BJ) structures, with a shared spin–orbit shift and, unless the value is vertical, zero-point energy. A member may never have been made. Each ion has the lowest form that any start reached. Other isomers weren't searched for, and may lie lower. Thresholds of attachment aren't checked against measurements."], "members": [{"member": "e⁻ + Al(iBu) → Al⁻ + iBu", "ωB97M-V": 2.55, "PBE0-D3(BJ)": 2.19, "r²SCAN-D4": 1.95, "B2GP-PLYP-D3(BJ)": 2.45, "CCSD(T)": 2.38}, {"member": "e⁻ + Al(iBu)3 → Al(iBu)2⁻ + iBu", "ωB97M-V": 2.4, "PBE0-D3(BJ)": 2.26, "r²SCAN-D4": 2.15, "B2GP-PLYP-D3(BJ)": 2.35}], "agreement": {"margin": 0.05, "all methods": {"on_each_member's_sign": {"agree": 2, "disagree": 0}, "on_each_pair's_order": {"agree": 0, "disagree": 1}}, "PBE0-D3(BJ) against ωB97M-V": {"on_each_member's_sign": {"agree": 2, "disagree": 0}, "on_each_pair's_order": {"agree": 0, "disagree": 1}, "mean_difference": -0.25, "mean_absolute_difference_as_percent_of_the_mean_size": 10.1, "mean_absolute_difference_in_changes_between_members_as_percent_of_their_mean_size": 146.7}, "r²SCAN-D4 against ωB97M-V": {"on_each_member's_sign": {"agree": 2, "disagree": 0}, "on_each_pair's_order": {"agree": 0, "disagree": 1}, "mean_difference": -0.425, "mean_absolute_difference_as_percent_of_the_mean_size": 17.2, "mean_absolute_difference_in_changes_between_members_as_percent_of_their_mean_size": 233.3}, "B2GP-PLYP-D3(BJ) against ωB97M-V": {"on_each_member's_sign": {"agree": 2, "disagree": 0}, "on_each_pair's_order": {"agree": 1, "disagree": 0}, "mean_difference": -0.075, "mean_absolute_difference_as_percent_of_the_mean_size": 3.0, "mean_absolute_difference_in_changes_between_members_as_percent_of_their_mean_size": 33.3}}}]}